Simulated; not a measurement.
{"formula": "Y2CuSi3", "space_group": "Fmmm", "property": "plasma frequency and Fermi velocity", "method": {"name": "r²SCAN", "program": "The DFT code and BoltzTraP2 26.3.1", "known_error": "In our tests on 28 metals, its plasma frequencies missed the measured ones by 13% in the median and were mostly too high, most of all in the magnets Fe and FeSn, at 1.7 and 2.6 times the measured."}, "notes": ["BoltzTraP2 interpolated the bands from 450 irreducible k-points. The sums over the Fermi surface are at 300 K, without spin–orbit coupling. The plasma frequency is Drude's, unscreened. All electrons are taken to have one mean free path λ, which isn't calculated. Correlations that make electrons heavier are left out."], "structure": {"cell": {"a": 7.956, "b": 8.17, "c": 13.785}, "sites": [["Y", "8f", 0.25, 0.25, 0.25], ["Y", "8h", 0, 0.2438, 0], ["Cu", "8i", 0, 0, 0.3334], ["Si", "8i", 0, 0, 0.1693], ["Si", "16n", 0.2439, 0, 0.4154]], "relaxed_in": "r²SCAN", "starting_structure": "a calculated one from the Open Quantum Materials Database"}, "values": {"plasma_frequency_eV": 3.06, "rms_fermi_velocity_1e5_m_per_s": 5.0, "resistivity_times_mean_free_path_1e-16_ohm_m2": 28.3, "lowest_plasma_frequency_eV": 2.95, "highest_plasma_frequency_eV": 3.24, "resistivity_times_mean_free_path_along_best_axis_1e-16_ohm_m2": 25.6, "resistivity_times_mean_free_path_along_worst_axis_1e-16_ohm_m2": 29.8}, "ground_state": {"method": "r²SCAN", "program": "dft", "energy_above_hull_meV_per_atom": 0, "magnetic_order": "none"}, "notes_on_the_results": {"notes": ["The plasma frequency is 3.24 eV along a, 2.99 along c and 2.95 along b, with a root mean square of 3.06. On their own k-mesh, these sums have 0.27 states per eV and atom at the Fermi level.", "The resistivity times λ is 25.6 × 10⁻¹⁶ Ω m² along a, 29.8 along c and 29.8 along b, with a harmonic mean of 28.3."]}, "run_times": {"this_property": ["r²SCAN single point with band energies, 5 runs (12 atoms, 200 k-points): from 10 s (bands at 71 k-points) to 25 s (bands at 450 k-points) on 16 vCPUs (AMD EPYC), summing to 92 s.", "BoltzTraP2, band interpolation and Boltzmann transport, 3 runs (12 atoms, 5 bands): from 4 s (71 irreducible k-points) to 6 s (450 irreducible k-points) on 4 vCPUs (Intel Xeon), summing to 14 s.", "Together these used 25 vCPU-minutes."]}}